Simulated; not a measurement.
{"formula": "PON3F2", "space_group": "P-1", "property": "spin–orbit splittings at the band edges", "method": {"name": "r²SCAN with spin–orbit coupling", "program": "dft", "known_error": "In our tests on 11 semiconductors with no atom heavier than tellurium, r²SCAN's split-off energies were typically 5% under the measured ones (in Carrier and Wei, arXiv:cond-mat/0403409), while its gaps are usually too narrow, and its spin splittings have had only one test against measurement (Sakano et al., arXiv:1205.3005)."}, "notes": ["The bands, and so the gap, were made self-consistent with spin–orbit coupling, with no atom moved.", "The crystal has an inversion, which with time reversal keeps every level twofold, so no band's spins are split.", "Coordinates of k are in the reciprocal axes of the conventional cell.", "The remaining notes are on the crystal's structure and ground state.", "In a crystal of molecules, the gap in r²SCAN+rVV10 was typically 35 to 45% narrower than by G₀W₀ in our tests."], "structure": {"cell": {"a": 5.431, "b": 5.567, "c": 12.426, "alpha": 97.84, "beta": 91.48, "gamma": 90.07}, "sites": [["P", "2i", 0.1707, 0.2269, 0.4229], ["P", "2i", 0.2429, 0.8845, 0.9008], ["O", "2i", 0.0936, 0.7685, 0.5605], ["O", "2i", 0.2495, 0.1168, 0.9704], ["N", "2i", 0.2395, 0.3084, 0.7099], ["N", "2i", 0.2469, 0.6332, 0.9567], ["N", "2i", 0.2546, 0.6469, 0.0567], ["N", "2i", 0.2616, 0.6363, 0.1461], ["N", "2i", 0.2852, 0.2841, 0.6215], ["N", "2i", 0.3622, 0.2587, 0.5286], ["F", "2i", 0.0202, 0.846, 0.8214], ["F", "2i", 0.2651, -0.0037, 0.3545], ["F", "2i", 0.2654, 0.4165, 0.355], ["F", "2i", 0.4497, 0.8441, 0.8184]], "relaxed_in": "r²SCAN+rVV10", "starting_structure": "a measured one from the Crystallography Open Database"}, "values": {"r²SCAN_gap_without_the_coupling_eV": 5.28, "r²SCAN_gap_with_the_coupling_eV": 5.28, "valence_top_at": "near k = (0, 0, 0.46)", "conduction_bottom_at": "Γ", "valence_spin_splitting_meV": 0, "valence_spin_splitting_coefficient_α_eV_Å": 0, "conduction_spin_splitting_meV": 0, "conduction_spin_splitting_coefficient_α_eV_Å": 0}, "ground_state": {"method": "r²SCAN+rVV10", "program": "dft", "energy_above_hull_meV_per_atom": 321, "magnetic_order": "none"}, "notes_on_the_results": {"notes": ["Without the coupling, neither edge is a threefold level that lies clear of the other bands, so no split-off energy is given.", "The remaining notes are on the crystal's structure and ground state.", "Its volume ends 8% smaller than in the measured structure from which it began. The calculation leaves out thermal and zero-point expansion."]}, "run_times": {"this_property": ["r²SCAN single point (28 atoms, 24 k-points): 23 s on 4 vCPUs (Intel Xeon).", "r²SCAN single point (28 atoms, 120 k-points): 13 s on 16 vCPUs (Intel Xeon).", "r²SCAN single point with band energies, 2 runs (28 atoms, 24 k-points): 5 s (bands at 23 k-points) and 10 s (bands at 106 k-points) on 16 vCPUs (AMD EPYC).", "r²SCAN+SOC single point with band energies (28 atoms, 24 k-points, with a search for the band edges over many further k-points): 36 s on 16 vCPUs (Intel Xeon).", "Together these used 19 vCPU-minutes."]}}